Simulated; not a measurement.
{"series": "Guests making the same hops into vacancies of amorphous Ir₄₅Ta₅₅, in which only the guest changes", "guest": "Zn", "host": "amorphous Ir₄₅Ta₅₅", "what": "One Zn atom on a site of Ir or Ta, hopping into a vacancy of that site's element beside it. A real glass needn't diffuse by vacancies, which can close up, above all when it's warm.", "method": "Plane-wave PAW DFT in our DFT code, in neutral cells at the host's own lattice, with a Gaussian smearing of 0.1 eV and no vibrational terms. r²SCAN relaxed the atoms to about 0.025 eV/Å, and ran climbing-image elastic bands to 0.06, at the one k-point (¼, ¼, ¼) and without the program's default test that a top has only one unstable direction. Its energies are single points with a search for lower electronic states, on a shifted 2×2×2 mesh, with a smooth cutoff centred on 570 eV, and are extrapolated to no smearing. PBEsol and RPBE have the same structures, scaled to the host's volume in that functional, with no relaxation or search of their own, so a very low barrier can come out negative. They start from r²SCAN's state, or for a foreign guest from V to Ni afresh, with a moment on it.", "search": "The learned potential PET-MAD-S 1.6 tried 24 random vacancies, each with up to three of its nearest like atoms. 20 stayed open at both ends of a hop with a barrier, and each took its easiest such hop. r²SCAN ran 12 of them for the host's own atom, and these are among those that it confirmed. So they aren't a fair sample of all its sites, and probably favour that atom over a guest. A guest starts from that atom's band. The potential also relaxed three bowed paths for it, and r²SCAN ran the lowest that went another way, if that was about as low. Other neighbours' hops, and the vacancy's way back round the guest, weren't tried.", "definitions": "The substitution energy is that of exchanging a host atom for the guest, with both elements as reservoirs. It and the binding count from any lower state to which the host relaxed once its atom was put back (host_settled_by_eV). A vacancy's formation energy is against its own element too. The binding is positive where the guest makes the vacancy cheaper to form. The barrier is the path's top over its start. The activation over the host's own atom is the guest's barrier, less that atom's on the same hop and less the binding. An element's reference is its crystal, relaxed in each functional: hexagonal close-packed Zn; face-centred cubic Ir; body-centred cubic Ta. A rate is (kT/h) exp(−barrier/kT), with that prefactor assumed, for a guest that is already at the start. It ignores the hop back, and so is no rate of diffusion. Neighbours lie within 0.45 Å of the sum of the two covalent radii. Charges and volumes are Bader's, and are null where the program warned of unstable basins at or beside the guest, and for Be, whose charges proved erratic. Moments are Hirshfeld's, and in a host that is otherwise no magnet a small one on the cell alone may be an artefact. atoms_near lists those within 3.6 Å of the guest, by their x, y and z from it in Å. band is at the one k-point, and gives each image's distance of the guest from its start in Å, and its energy in eV. Of the other bands, an unfinished one was usually stopped as too high, so its top is no saddle, and one to no well ends under 0.05 eV below its top. band's_warnings are the program's own codes. estimated_change_at_a_relaxed_volume_eV comes from the pressures and the bulk modulus, and isn't included in any value.", "lab_check": "This missed its check. In 14 cases in glasses of metals alone, changes between guests in the main method's mean activation over the host's own atom were set against those in measured activation energies of diffusion (Hahn et al., 1987; Dörner and Mehrer, 1991; Sharma et al., 1994; Faupel et al., 2003). They were off by a mean of 0.28 eV, or 99% of their measured size, and 3 of the 6 over 0.3 eV had the right sign. No barrier, binding, substitution energy or vacancy's energy was checked by itself.", "known_errors": "Sites differ, and one guest's barriers in one host scatter by a median 60% of their mean. A missed path leaves a barrier too high. Twice as many bowed paths from another seed moved 48 barriers by a mean of 0.000 eV (0.0% of their mean size). Going from the one k-point to the mesh moved 1309 barriers of voids and vacancies by a mean of 0.05 eV (5% of their mean size), and a 3×3×3 mesh then moved 16 voids' barriers by a mean of 0.02 eV (1% of their mean size). VASP's r²SCAN, on the same structures, differed from 23 barriers by a mean of 0.005 eV (0.5% of their mean size). The test of a top's order left 13 voids' barriers unchanged, 12 of them in metallic glasses. Three more, in trial cells of nitrides, gave no comparison, as the repeat found a lower start. No larger cell was tried.", "the_host": {"cells": "3 periodic cells with no surface, chosen from four or five for a low energy and no strong Bragg peak, though so small a cell can be partly ordered or demixed. Learned potentials quenched them from the melt (NEP89, under 1 GPa, at about 40 and 100 K/ps; PET-MAD-S 1.6 at about 70 K/ps). The learned PET-MAD-S 1.6 annealed each briefly and kept whichever of 630 or more local disturbances, swaps of unlike atoms among them, lowered it, and r²SCAN relaxed it to about zero stress. Such a glass can still settle further, and a deposited film can be more porous, less pure or crystalline.", "atoms_in_a_cell": {"Ir": 45, "Ta": 55}, "in_r²SCAN_without_spin": {"density_g_cm3": 18.39, "one_cell's_rough_bulk_modulus_GPa": 260, "states_at_the_Fermi_level_per_eV_and_atom": 0.63, "mean_Bader_charges_e": {"Ir": -1.43, "Ta": 1.17}}}, "over_the_hops": {"on_Ir_sites": {"substitution_energy_eV": {"count": 2, "mean": {"r²SCAN": 0.84, "PBEsol": 0.78, "RPBE": 0.86}, "r²SCAN's_range": [0.79, 0.88], "r²SCAN's_standard_error": 0.04, "methods'_agreement_beyond_0.05_eV": {"on_each_member's_sign": {"agree": 2, "disagree": 0}, "on_each_pair's_order": {"agree": 1, "disagree": 0}}}, "binding_to_the_vacancy_eV": {"count": 2, "mean": {"r²SCAN": -0.18, "PBEsol": -0.15, "RPBE": -0.15}, "r²SCAN's_range": [-0.29, -0.07], "r²SCAN's_standard_error": 0.11, "methods'_agreement_beyond_0.05_eV": {"on_each_member's_sign": {"agree": 2, "disagree": 0}, "on_each_pair's_order": {"agree": 1, "disagree": 0}}}, "barrier_eV": {"count": 2, "mean": {"r²SCAN": 0.87, "PBEsol": 0.88, "RPBE": 0.74}, "r²SCAN's_range": [0.64, 1.1], "r²SCAN's_standard_error": 0.23, "methods'_agreement_beyond_0.05_eV": {"on_each_member's_sign": {"agree": 2, "disagree": 0}, "on_each_pair's_order": {"agree": 1, "disagree": 0}}}, "activation_over_the_host's_own_atom_eV": {"count": 2, "mean": {"r²SCAN": -0.02, "PBEsol": -0.11, "RPBE": -0.09}, "r²SCAN's_range": [-0.1, 0.07], "r²SCAN's_standard_error": 0.09, "methods'_agreement_beyond_0.05_eV": {"on_each_member's_sign": {"agree": 1, "disagree": 1}, "on_each_pair's_order": {"agree": 1, "disagree": 0}}}}, "on_Ta_sites": {"substitution_energy_eV": {"count": 2, "mean": {"r²SCAN": 0.37, "PBEsol": 0.35, "RPBE": 0.46}, "r²SCAN's_range": [0.02, 0.72], "r²SCAN's_standard_error": 0.35, "methods'_agreement_beyond_0.05_eV": {"on_each_member's_sign": {"agree": 1, "disagree": 0, "too_close_to_tell": 1}, "on_each_pair's_order": {"agree": 1, "disagree": 0}}}, "binding_to_the_vacancy_eV": null, "barrier_eV": null, "activation_over_the_host's_own_atom_eV": null}}, "hops": [{"hop": 1, "cell": 1, "between_sites_of": "Ta", "no_barrier": "The guest hardly rests at its start, as its path rises by under 0.05 eV, on the band or in the single points.", "no_binding": "The guest's places with and without the vacancy are 1.3 Å apart, so the difference between two sites might count as binding.", "substitution_energy_eV": {"r²SCAN": 0.02, "PBEsol": 0.02, "RPBE": 0.13}, "barrier_of_the_host's_own_atom_eV": {"r²SCAN": 0.3, "PBEsol": 0.21, "RPBE": 0.27}, "vacancy's_formation_energy_with_no_guest_eV": {"r²SCAN": 1.76, "PBEsol": 1.9, "RPBE": 1.63}, "in_r²SCAN": {"with_no_vacancy": {"distance_from_the_site_Å": 0.1, "neighbours": {"Ir": {"count": 5, "shortest_Å": 2.54, "mean_Å": 2.64}, "Ta": {"count": 6, "shortest_Å": 2.66, "mean_Å": 2.87}}, "charge_e": 0.04, "volume_Å³": 11.8, "moment_μB": 0.0}, "at_the_start": {"neighbours": {"Ir": {"count": 4, "shortest_Å": 2.56, "mean_Å": 2.76}, "Ta": {"count": 4, "shortest_Å": 2.78, "mean_Å": 2.95}}, "charge_e": 0.29, "volume_Å³": 14.1, "moment_μB": 0.0, "atoms_near": "Ir 1.37 1.93 -0.97; Ir 1.50 -2.26 -0.25; Ir -1.12 2.54 -0.22; Ta -1.30 -2.14 1.21; Ta -2.57 0.52 1.16; Ta 2.94 0.03 -0.30; Ir -0.22 1.74 2.38; Ir -0.04 -0.87 3.05; Ta -0.83 -2.63 -1.59; Ir -2.91 -1.23 -0.88; Ir 2.42 2.12 1.42"}}}, {"hop": 2, "cell": 1, "between_sites_of": "Ta", "no_barrier": "The guest hardly rests at its start, as its path rises by under 0.05 eV, on the band or in the single points.", "no_binding": "The pair falls from its start with hardly any barrier, so that is no resting place.", "substitution_energy_eV": {"r²SCAN": 0.72, "PBEsol": 0.68, "RPBE": 0.79}, "barrier_of_the_host's_own_atom_eV": {"r²SCAN": 0.8, "PBEsol": 0.68, "RPBE": 0.75}, "vacancy's_formation_energy_with_no_guest_eV": {"r²SCAN": 2.48, "PBEsol": 2.58, "RPBE": 2.29}, "in_r²SCAN": {"with_no_vacancy": {"distance_from_the_site_Å": 0.1, "neighbours": {"Ir": {"count": 4, "shortest_Å": 2.61, "mean_Å": 2.75}, "Ta": {"count": 8, "shortest_Å": 2.67, "mean_Å": 2.85}}, "charge_e": -0.13, "volume_Å³": 12.5, "moment_μB": 0.0}, "at_the_start": {"neighbours": {"Ir": {"count": 4, "shortest_Å": 2.63, "mean_Å": 2.73}, "Ta": {"count": 7, "shortest_Å": 2.73, "mean_Å": 2.97}}, "charge_e": 0.14, "volume_Å³": 13.9, "moment_μB": 0.0, "atoms_near": "Ir 2.11 -0.66 -1.42; Ir -0.42 -1.03 2.43; Ta -1.79 1.67 -1.20; Ir -1.17 1.74 1.82; Ta 1.93 -1.64 1.19; Ir -0.42 -0.44 -2.79; Ta 0.68 2.80 0.50; Ta -2.75 -0.15 1.04; Ta 2.78 1.15 0.35; Ta 1.05 1.92 -2.19; Ta 1.40 0.93 2.81"}}}, {"hop": 3, "cell": 2, "between_sites_of": "Ir", "barrier_eV": {"r²SCAN": 1.1, "PBEsol": 1.14, "RPBE": 0.93}, "end_over_start_eV": {"r²SCAN": -0.18, "PBEsol": 0.08, "RPBE": -0.16}, "substitution_energy_eV": {"r²SCAN": 0.88, "PBEsol": 0.81, "RPBE": 0.89}, "binding_to_the_vacancy_eV": {"r²SCAN": -0.29, "PBEsol": -0.25, "RPBE": -0.24}, "activation_over_the_host's_own_atom_eV": {"r²SCAN": 0.07, "PBEsol": -0.05, "RPBE": -0.02}, "barrier_of_the_host's_own_atom_eV": {"r²SCAN": 1.31, "PBEsol": 1.44, "RPBE": 1.19}, "vacancy's_formation_energy_with_no_guest_eV": {"r²SCAN": 3.1, "PBEsol": 3.02, "RPBE": 2.92}, "log10_of_the_hop's_rate_per_s": {"100 °C": {"r²SCAN": -1.9, "PBEsol": -2.5, "RPBE": 0.4, "spread": 2.9}, "400 °C": {"r²SCAN": 4.9, "PBEsol": 4.6, "RPBE": 6.2, "spread": 1.6}}, "in_r²SCAN": {"with_no_vacancy": {"distance_from_the_site_Å": 0.1, "neighbours": {"Ir": {"count": 6, "shortest_Å": 2.57, "mean_Å": 2.76}, "Ta": {"count": 6, "shortest_Å": 2.75, "mean_Å": 2.83}}, "charge_e": 0.06, "volume_Å³": 11.9, "moment_μB": 0.0}, "at_the_start": {"neighbours": {"Ir": {"count": 4, "shortest_Å": 2.6, "mean_Å": 2.74}, "Ta": {"count": 6, "shortest_Å": 2.71, "mean_Å": 2.81}}, "charge_e": -0.2, "volume_Å³": 14.1, "moment_μB": 0.0, "atoms_near": "Ir 1.19 2.24 0.60; Ir -1.88 -1.78 0.35; Ta 2.56 -0.66 0.58; Ir 0.07 -1.77 2.06; Ta -2.68 0.61 -0.08; Ta 1.11 1.58 -1.99; Ta -1.22 -0.79 -2.45; Ta 0.69 -2.75 -0.49; Ta 0.83 0.56 2.71; Ir -1.15 2.68 -0.74; Ir -1.26 2.03 1.96"}, "at_the_top": {"neighbours": {"Ir": {"count": 1, "shortest_Å": 3.06, "mean_Å": 3.06}, "Ta": {"count": 6, "shortest_Å": 2.64, "mean_Å": 2.8}}, "charge_e": -0.32, "volume_Å³": 16.2, "moment_μB": 0.0, "atoms_near": "Ta 0.19 2.53 -0.73; Ta -0.01 -2.51 0.88; Ta 1.78 -0.30 2.00; Ta -2.26 -0.64 -1.35; Ta 2.08 -1.42 -1.51; Ir 2.20 1.28 -1.70; Ir 0.26 2.48 1.86; Ta 0.00 0.18 -3.17; Ir -2.61 -1.32 1.52; Ir -2.08 1.88 -1.99"}, "moving_most_across_the_top": "the guest", "at_the_end": {"neighbours": {"Ir": {"count": 1, "shortest_Å": 2.73, "mean_Å": 2.73}, "Ta": {"count": 9, "shortest_Å": 2.62, "mean_Å": 2.83}}, "charge_e": -0.74, "volume_Å³": 16.4, "moment_μB": 0.0}, "jump_Å": 2.7, "neighbours_left_behind": 6, "other_atoms_that_moved_over_1_Å": ["Ir 1.2"], "band": [[0.0, 0.0], [0.0, 0.0], [0.0, -0.01], [0.1, -0.01], [0.5, 0.2], [1.6, 1.05], [2.3, 0.7], [2.5, 0.33], [2.6, 0.07], [2.7, -0.07], [2.7, -0.21]], "band's_warnings": ["neb_end_point"], "moved_with_spin": false, "rise_in_the_cell's_pressure_from_start_to_top_GPa": 0.55, "estimated_change_at_a_relaxed_volume_eV": {"barrier": 0.03}}}, {"hop": 4, "cell": 3, "between_sites_of": "Ir", "barrier_eV": {"r²SCAN": 0.64, "PBEsol": 0.62, "RPBE": 0.56}, "end_over_start_eV": {"r²SCAN": 0.47, "PBEsol": 0.45, "RPBE": 0.44}, "substitution_energy_eV": {"r²SCAN": 0.79, "PBEsol": 0.75, "RPBE": 0.83}, "binding_to_the_vacancy_eV": {"r²SCAN": -0.07, "PBEsol": -0.06, "RPBE": -0.06}, "activation_over_the_host's_own_atom_eV": {"r²SCAN": -0.1, "PBEsol": -0.16, "RPBE": -0.15}, "barrier_of_the_host's_own_atom_eV": {"r²SCAN": 0.81, "PBEsol": 0.84, "RPBE": 0.77}, "vacancy's_formation_energy_with_no_guest_eV": {"r²SCAN": 2.31, "PBEsol": 2.32, "RPBE": 2.15}, "log10_of_the_hop's_rate_per_s": {"100 °C": {"r²SCAN": 4.3, "PBEsol": 4.5, "RPBE": 5.4, "spread": 1.1}, "400 °C": {"r²SCAN": 8.4, "PBEsol": 8.5, "RPBE": 9.0, "spread": 0.6}}, "in_r²SCAN": {"with_no_vacancy": {"distance_from_the_site_Å": 0.2, "neighbours": {"Ir": {"count": 3, "shortest_Å": 2.54, "mean_Å": 2.61}, "Ta": {"count": 7, "shortest_Å": 2.7, "mean_Å": 2.91}}, "charge_e": -0.05, "volume_Å³": 13.2, "moment_μB": 0.0}, "at_the_start": {"neighbours": {"Ir": {"count": 2, "shortest_Å": 2.56, "mean_Å": 2.56}, "Ta": {"count": 7, "shortest_Å": 2.71, "mean_Å": 2.92}}, "charge_e": -0.1, "volume_Å³": 14.2, "moment_μB": 0.0, "atoms_near": "Ir -0.09 -0.61 2.48; Ir -0.91 -1.27 -2.04; Ta 0.56 0.91 -2.49; Ta 1.93 0.98 1.67; Ta -2.03 1.40 -1.22; Ta -0.91 1.93 1.78; Ta -0.36 -2.72 0.47; Ir 2.34 1.89 -0.76; Ta 0.19 3.30 -0.44; Ta -3.05 0.19 1.36; Ta 3.27 -0.76 -0.32"}, "at_the_top": {"neighbours": {"Ir": {"count": 2, "shortest_Å": 2.54, "mean_Å": 2.78}, "Ta": {"count": 5, "shortest_Å": 2.61, "mean_Å": 2.79}}, "charge_e": -0.04, "volume_Å³": 14.7, "moment_μB": 0.0, "atoms_near": "Ir -1.99 -0.30 -1.55; Ta 2.57 0.21 0.38; Ta -1.59 -1.82 1.11; Ta -0.44 1.89 -2.01; Ta 1.09 -1.36 2.36; Ta 0.84 1.90 2.11; Ir 1.99 0.84 -2.11; Ir 1.33 2.82 -0.29; Ir -1.15 0.36 2.96; Ta 1.71 -1.94 -2.25; Ta 0.84 -3.44 0.06; Ta -1.08 -2.78 -1.95"}, "moving_most_across_the_top": "the guest", "at_the_end": {"neighbours": {"Ir": {"count": 2, "shortest_Å": 2.55, "mean_Å": 2.66}, "Ta": {"count": 7, "shortest_Å": 2.61, "mean_Å": 2.86}}, "charge_e": -0.13, "volume_Å³": 14.5, "moment_μB": 0.0}, "jump_Å": 2.18, "neighbours_left_behind": 6, "other_atoms_that_moved_over_1_Å": [], "band": [[0.0, 0.0], [0.1, 0.0], [0.5, 0.18], [1.0, 0.49], [1.5, 0.62], [2.0, 0.52], [2.2, 0.5]], "moved_with_spin": false, "rise_in_the_cell's_pressure_from_start_to_top_GPa": 0.18, "estimated_change_at_a_relaxed_volume_eV": {"barrier": 0.01}}}], "run_times": ["r²SCAN relaxations and elastic bands in our DFT code, for a hop into a vacancy, 3 runs (99 atoms): 33 to 50 s each on one H200.", "searches for lower electronic states, and single points in r²SCAN, PBEsol and RPBE, in our DFT code, 6 runs (99 to 100 atoms): 58 to 162 s each on one H200.", "a search for paths on the learned potential PET-MAD-S 1.6, 4 runs (99 atoms): 179 to 627 s each on 4 vCPUs (Intel Xeon).", "r²SCAN relaxations and elastic bands in our DFT code, for a hop into a vacancy, 5 runs (99 atoms): 34 to 80 s each on one H100.", "searches for lower electronic states, and single points in r²SCAN, PBEsol and RPBE, in our DFT code, 9 runs (99 to 100 atoms): 59 to 170 s each on one H100.", "r²SCAN relaxations in our DFT code, of a guest on the host's site, 4 runs (100 atoms): 334 to 511 s each on 8 vCPUs (AMD EPYC 9755).", "r²SCAN relaxation of an element's crystal in our DFT code, 3 runs (1 to 2 atoms): 9 to 21 s each on 8 vCPUs (AMD EPYC, AMD EPYC 9755).", "PBEsol relaxation of an element's crystal in our DFT code, 3 runs (1 to 2 atoms): 7 to 16 s each on 8 vCPUs (AMD EPYC, AMD EPYC 9755).", "RPBE relaxation of an element's crystal in our DFT code, 3 runs (1 to 2 atoms): 7 to 20 s each on 8 vCPUs (AMD EPYC, AMD EPYC 9755)."]}